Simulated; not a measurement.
{"formula": "AgBr", "space_group": "Fm-3m", "property": "sound speeds, the Debye temperature, and rough estimates of the thermal conductivity", "method": {"name": "Christoffel's equation for sound, starting from the crystal as relaxed in optB86b-vdW", "program": "VASP 6.6.1", "run_in": "optB86b-vdW", "by_quantity": ["Debye temperature, longitudinal speed of sound, transverse speed of sound: optB86b-vdW, from the elastic constants"], "in_general": "The elastic constants, from strained cells in the ground state's own method, give the speeds and the Debye temperature. Cahill's model gives the conductivity of a glass, and Slack's formula a rough one for the crystal, with no scattering calculated and the anharmonicity guessed from Poisson's ratio. In our test on 51 measured crystals, with r²SCAN's elastic constants, Slack's was typically off by a factor of 2.6, either way. The ground state's own program gives the stresses. Our own scripts fit the elastic constants to them, and apply the published formulas."}, "values": {"longitudinal_sound_speed_of_a_polycrystal_in_km/s": 3.04, "shear_sound_speed_of_a_polycrystal_in_km/s": 1.24, "Debye_mean_of_the_sound_speeds_in_km/s": 1.36, "highest_sound_speed_in_any_direction_in_km/s": 3.33, "lowest_sound_speed_in_any_direction_in_km/s": 0.98, "acoustic_impedance_of_a_polycrystal_in_MRayl": 19.9, "Debye_temperature_from_the_elastic_constants_in_K": 141, "least_lattice_thermal_conductivity_at_300_K_by_Cahill's_model_in_W/(m_K)": 0.36, "lattice_thermal_conductivity_at_300_K_by_Slack's_formula_in_W/(m_K)": 0.7}, "structure": {"cell": {"a": 5.75}, "sites": [["Ag", "4a", 0, 0, 0], ["Br", "4b", 0.5, 0.5, 0.5]], "relaxed_in": "optB86b-vdW", "starting_structure": "a measured one from the Crystallography Open Database"}, "notes_on_the_results": {"notes": ["Sound, from the elastic constants by VASP's optB86b-vdW: in a polycrystal 3.04 km/s lengthwise and 1.24 in shear, from a bulk modulus of 47.2 GPa, a shear modulus of 10.0 GPa and a density of 6.56 g/cm³. Its acoustic impedance is 19.9 MRayl.", "The three waves' speeds in km/s are 3.33, 0.98 and 0.98 along a. Over all directions they range from 0.98 to 3.33.", "Debye temperature: 141 K, from a mean speed of 1.36 km/s, which is over the single crystal's directions and weights the slowest waves most.", "Cahill's model gives 0.36 W/(m K) at 300 K for the conductivity that its lattice would have as a glass, which is roughly the least that it could have.", "Slack's formula gives 0.67 W/(m K) at 300 K, for 2 atoms in the primitive cell and a Grüneisen parameter of 2.64, which is only guessed from Poisson's ratio, 0.40. No scattering of phonons was calculated."]}, "run_times": {"this_calculation": ["The learned potential PET-OMat, finite-difference Hessian to precondition DFT's relaxation, 2 runs (2 atoms): 1 s each on 4 vCPUs (AMD EPYC).", "VASP, optB86b-vdW relaxation in a fixed cell for the elastic constants, 2 runs (2 atoms, 10×10×10 k-mesh, 1 step): 38 to 43 s each on 16 vCPUs (AMD EPYC).", "Together these used 22 vCPU-minutes."]}}